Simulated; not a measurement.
{"formula": "PtAuAl4", "space_group": "P4/mmm", "property": "orbital make-up of the electronic states", "method": {"name": "r²SCAN, with Löwdin's projections of the states", "program": "our DFT code", "known_error": "In our tests on 61 crystals, our DFT code and VASP agreed within 0.05 eV on a centre and 1 point on a share nine times in ten, but another choice of orbitals often changes a share by 10 to 60% of itself, and typically moves a centre by 0.1 eV, or by 0.3 for an early metal's d and 0.7 for a metal's p."}, "notes": ["Our DFT code projects the states on free atoms' orbitals, made orthogonal by Löwdin's method, and our own script averages over energy, so counts and shares are approximate.", "A shell's centre is the mean energy of the middle 80% of its filled states, over all its element's atoms, and its marks are the means around their 10% and 90% points. Its count includes its share of the bonds, so a formally empty shell has one too.", "Energies are from the Fermi level, and states are counted down to −12 eV, or −17 for Al 3p. A shell may have gaps between its marks, so its centre is a mean and needn't be a level. Weight in a distant band can pull a mark far out, and the centre too.", "Densities of states are of both spins, and are converged to about 5%, except beside narrow peaks and in dips. Those at the Fermi level are averaged over about 0.1 eV, so beside a steep edge they take in its tail.", "The rest of the states lies in shells that aren't named, such as most elements' outer s, or in no orbital, as between the atoms. Most metals' empty p shells aren't projected on, so their neighbours' counts and shares take in part of that weight.", "These states are calculated without spin–orbit coupling, which would split Au 5d and Pt 5d."], "structure": {"cell": {"a": 4.2, "c": 6.004}, "sites": [["Pt", "1a", 0, 0, 0], ["Au", "1d", 0.5, 0.5, 0.5], ["Al", "4i", 0, 0.5, 0.2407]], "relaxed_in": "r²SCAN", "starting_structure": "a calculated one from the Alexandria database"}, "values": {"filled_shells": {"Pt 5d": {"electrons_per_atom": 9.0, "centre_eV": -4.48, "lower_mark_eV": -5.9, "upper_mark_eV": -2.8}, "Au 5d": {"electrons_per_atom": 9.5, "centre_eV": -6.17, "lower_mark_eV": -7.1, "upper_mark_eV": -4.8}, "Al 3p": {"electrons_per_atom": 2.1, "centre_eV": -3.78, "lower_mark_eV": -8.0, "upper_mark_eV": -0.6}}, "states_at_the_fermi_level_per_eV_per_atom": 0.34, "mean_states_per_eV_per_atom_in_ranges_from_the_fermi_level": {"−1.5 to 0 eV": 0.39, "−0.3 to 0 eV": 0.36, "0 to 0.3 eV": 0.33, "0 to 1.5 eV": 0.25}, "shares_at_the_fermi_level_percent": {"Al 3p": 70, "Pt 5d": 8, "Au 5d": 3, "the rest": 19}, "states_at_the_fermi_level_per_eV_per_atom_of_its_element": {"Pt 5d": 0.16, "Au 5d": 0.065, "Al 3p": 0.36}}, "ground_state": {"method": "r²SCAN", "program": "our DFT code", "energy_above_hull_meV_per_atom": 0, "magnetic_order": "none"}, "notes_on_the_results": {"notes": ["Within 1.5 eV of the Fermi level the density of states, per eV and atom and averaged over about 0.1 eV, is highest (0.43) at −1.25 eV. Within 1.5 eV of the Fermi level it is lowest (0.14) at the upper end of that range."]}, "run_times": {"this_property": ["Our DFT code, r²SCAN single point with density of states (6 atoms, 486 k-points, 2,816-point k-mesh for the density of states): 12 s on 4 vCPUs (AMD EPYC)."]}}